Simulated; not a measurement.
{"material": "amorphous Hf₈₈Zr₁₂ oxide", "family": "amorphous high-κ oxides", "design": {"base": "Hf", "second": "Zr", "second_percent": 12, "third": null, "third_percent": 0, "fourth": null, "fourth_percent": 0, "nitrogen": 0}, "nominal_atomic_percent": {"Hf": 29.33, "O": 66.67, "Zr": 4.0}, "method": "One cell of this glass, which learned potentials quenched from the melt and DFT then relaxed. One cell's values scatter about the glass's. Springs kept the hot anions from pairing. So fast a quench leaves more disorder than a real glass has, and the composition may really crystallise or unmix. VASP then calculated the cells in r²SCAN+rVV10 at one k-point, without spin. A cell counts as relaxed if no force is over 0.15 eV/Å. A learned potential proposes how the ions follow a strain or a field, and directions in which it slides are pinned. That can leave one cell's modulus a fifth too high. The moduli are Voigt's averages, an upper bound. Neighbours are counted within 1.32 times the cation's usual distance to its three nearest anions, and their means are over the cations. The mean bond length averages each kind of bond's median. The formation energy is from the elements' crystals and molecules, whose runs had their own cutoff and k-meshes, with no correction. The electrons' responses are plain r²SCAN's. The spectrum is of independent electrons on a finer mesh, with the empty bands raised by HSE06's shift. Tauc's line is fitted where α is 30,000 to 200,000 per cm, and no gap is given where it ends well below the cells' lowest transitions. The index is at 633 nm, from ε∞ in a finite field, with that spectrum's dispersion.", "check_against_measurements": {"summary": "Against measurements on dense films and bulk glasses of oxides and oxynitrides, this method's mean error, and its root-mean-square error in a change, were: density 1% low and 5% (45 cases); Young's modulus 18% low and 21% (29 cases); index 1% high and 3% (34 cases); dielectric constant κ 3% low and 37% (76 cases); Tauc gap 13% low and 23% (31 cases, and 1 with no value). Over amorphous materials of all sorts, they were 1% high and 2% for 50 bond lengths, and 1% high and 13% for 53 coordination numbers. No formation energy or thermal conductivity was compared.", "properties": {"density": {"bar": "met", "least_change_taken_as_resolved": "12%"}, "Young's modulus": {"bar": "missed, with an error in a change of 21% (23% among films), against a bar of 11% and 64% for predicting no change", "least_change_taken_as_resolved": "26%"}, "refractive index": {"bar": "missed, with an error in a change of 4.1% among films, against a bar of 3.5% and 19% for predicting no change", "least_change_taken_as_resolved": "7%"}, "dielectric constant κ": {"bar": "missed, with an error in a change of 37% (45% among films), against a bar of 15% and 90% for predicting no change", "least_change_taken_as_resolved": "57%"}, "Tauc gap": {"bar": "missed, with an error in a change of 23%, against a bar of 9% and 39% for predicting no change", "least_change_taken_as_resolved": "26%"}, "mean bond length": {"bar": "missed, with an error in a change of 2.7% among films, against a bar of 2% and 22% for predicting no change", "least_change_taken_as_resolved": "4%"}, "mean coordination number": {"bar": "missed, with an error in a change of 13% (15% among films), against a bar of 10% and 69% for predicting no change", "least_change_taken_as_resolved": "17%"}}}, "atoms_in_the_cell": {"Hf": 29, "O": 66, "Zr": 4}, "density_g_per_cm3": 9.436, "youngs_modulus_gpa": 171.638, "mean_coordination": 6.636, "mean_bond_length_angstrom": 2.12, "formation_energy_ev_per_atom": -3.739, "static_dielectric_constant": 22.732, "refractive_index": 2.154, "tauc_gap_ev": 5.27, "bulk_modulus_gpa": 150.852, "shear_modulus_gpa": 65.492, "electronic_dielectric_constant": 4.5, "hse06_gap_between_levels_at_gamma_ev": 5.305, "failures": [], "structure_from_the_learned_potential": {"cubic_cell_side_angstrom": 10.53, "positions_angstrom": {"Hf": [[2.956, 8.508, 7.836], [6.06, 9.76, 6.69], [1.466, 0.635, 6.468], [4.953, 9.989, 2.928], [1.096, 10.519, 3.146], [1.421, 0.523, 10.28], [5.214, 9.604, 10.115], [5.601, 6.229, 7.086], [10.025, 8.374, 1.202], [0.192, 3.052, 8.244], [8.133, 0.252, 1.347], [7.005, 2.765, 6.555], [8.76, 0.645, 8.549], [3.434, 4.921, 9.458], [0.057, 6.056, 8.703], [2.8, 7.606, 0.956], [0.654, 4.666, 1.021], [8.779, 0.801, 4.893], [7.421, 7.831, 3.908], [3.357, 7.928, 4.673], [5.627, 4.947, 3.882], [6.825, 3.463, 9.568], [10.431, 8.305, 6.302], [6.079, 6.229, 0.628], [2.696, 4.799, 6.399], [8.722, 5.342, 5.785], [0.735, 6.423, 3.63], [3.97, 1.764, 8.512], [3.773, 2.515, 1.266]], "O": [[6.177, 10.388, 1.275], [3.857, 0.785, 10.402], [2.721, 6.966, 2.919], [5.031, 3.866, 2.338], [7.564, 0.767, 6.636], [7.821, 1.307, 3.091], [7.348, 4.623, 0.671], [10.152, 10.497, 1.71], [1.998, 2.177, 8.988], [10.204, 4.319, 9.841], [10.248, 1.4, 9.746], [3.676, 8.34, 9.676], [2.062, 1.243, 4.528], [9.449, 7.17, 10.033], [5.374, 8.335, 3.99], [10.311, 6.378, 1.823], [6.619, 7.896, 7.495], [8.367, 2.716, 8.406], [7.654, 9.462, 5.003], [1.361, 9.037, 0.445], [3.365, 1.355, 6.651], [4.574, 10.197, 8.123], [8.64, 2.804, 5.465], [6.554, 7.929, 10.276], [6.946, 10.075, 8.772], [3.635, 6.365, 7.873], [9.355, 9.418, 7.628], [1.088, 7.597, 7.844], [10.34, 1.566, 3.78], [4.737, 3.218, 10.126], [4.394, 5.804, 5.383], [7.57, 2.031, 0.424], [5.933, 2.155, 8.201], [4.362, 1.396, 2.86], [1.231, 3.097, 6.331], [2.019, 9.146, 5.982], [8.893, 9.694, 10.239], [3.945, 3.822, 7.662], [4.127, 6.062, 0.527], [10.325, 4.849, 4.66], [4.452, 8.278, 6.402], [6.329, 6.461, 2.598], [2.449, 3.834, 0.513], [9.848, 3.457, 1.975], [6.902, 6.405, 5.293], [5.648, 3.19, 5.132], [10.442, 10.09, 5.191], [0.574, 8.487, 3.031], [5.82, 5.373, 9.152], [4.378, 8.788, 1.389], [1.666, 4.772, 8.239], [9.445, 7.19, 4.772], [2.998, 3.693, 4.699], [3.034, 9.585, 3.505], [9.131, 6.941, 7.343], [9.857, 4.672, 7.322], [1.498, 4.621, 2.888], [5.273, 0.247, 5.069], [1.814, 6.61, 5.423], [8.249, 8.721, 2.231], [10.215, 1.292, 7.175], [1.84, 10.219, 8.353], [7.608, 4.482, 3.787], [7.077, 4.704, 7.068], [1.967, 1.268, 1.615], [1.649, 6.222, 10.351]], "Zr": [[0.896, 3.192, 4.247], [7.983, 3.313, 2.211], [4.063, 1.913, 4.811], [8.136, 8.208, 8.863]]}}, "structure_relaxed_by_dft": {"cubic_cell_side_angstrom": 10.51, "positions_angstrom": {"Hf": [[2.949, 8.485, 7.829], [6.053, 9.725, 6.674], [1.465, 0.634, 6.458], [4.961, 9.978, 2.919], [1.099, 10.487, 3.142], [1.411, 0.522, 10.272], [5.213, 9.577, 10.099], [5.579, 6.214, 7.074], [9.996, 8.358, 1.189], [0.181, 3.045, 8.211], [8.127, 0.267, 1.362], [6.954, 2.76, 6.556], [8.732, 0.641, 8.521], [3.42, 4.903, 9.444], [0.049, 6.046, 8.674], [2.804, 7.59, 0.958], [0.64, 4.654, 1.006], [8.788, 0.812, 4.931], [7.431, 7.803, 3.916], [3.362, 7.916, 4.666], [5.6, 4.959, 3.877], [6.818, 3.465, 9.555], [10.406, 8.268, 6.28], [6.063, 6.221, 0.63], [2.671, 4.792, 6.389], [8.691, 5.269, 5.743], [0.737, 6.403, 3.613], [3.956, 1.749, 8.499], [3.763, 2.515, 1.262]], "O": [[6.168, 10.388, 1.257], [3.834, 0.778, 10.388], [2.727, 6.951, 2.925], [5.055, 3.864, 2.316], [7.535, 0.778, 6.634], [7.818, 1.302, 3.113], [7.348, 4.629, 0.672], [10.16, 10.487, 1.684], [1.985, 2.172, 8.95], [10.168, 4.302, 9.811], [10.227, 1.39, 9.696], [3.671, 8.316, 9.668], [2.065, 1.232, 4.516], [9.436, 7.156, 10.016], [5.391, 8.34, 4.004], [10.282, 6.365, 1.813], [6.607, 7.866, 7.482], [8.343, 2.71, 8.381], [7.664, 9.438, 5.027], [1.361, 9.02, 0.444], [3.36, 1.355, 6.635], [4.557, 10.168, 8.11], [8.599, 2.848, 5.467], [6.551, 7.914, 10.26], [6.929, 10.042, 8.734], [3.608, 6.353, 7.862], [9.353, 9.401, 7.615], [1.082, 7.587, 7.834], [10.318, 1.55, 3.793], [4.728, 3.209, 10.106], [4.361, 5.811, 5.362], [7.559, 2.034, 0.428], [5.917, 2.139, 8.204], [4.364, 1.398, 2.849], [1.237, 3.085, 6.312], [2.036, 9.133, 5.973], [8.861, 9.679, 10.225], [3.946, 3.824, 7.639], [4.108, 6.038, 0.536], [10.332, 4.827, 4.646], [4.451, 8.247, 6.404], [6.329, 6.463, 2.598], [2.427, 3.803, 0.487], [9.829, 3.445, 2.006], [6.866, 6.376, 5.29], [5.627, 3.216, 5.116], [10.437, 10.05, 5.177], [0.575, 8.463, 3.027], [5.8, 5.369, 9.145], [4.4, 8.749, 1.394], [1.652, 4.757, 8.222], [9.411, 7.149, 4.743], [2.995, 3.695, 4.673], [3.044, 9.572, 3.489], [9.111, 6.931, 7.327], [9.844, 4.669, 7.285], [1.517, 4.617, 2.853], [5.272, 0.258, 5.065], [1.789, 6.612, 5.418], [8.242, 8.729, 2.244], [10.163, 1.297, 7.104], [1.829, 10.206, 8.343], [7.601, 4.501, 3.787], [7.059, 4.692, 7.081], [1.962, 1.284, 1.626], [1.638, 6.205, 10.338]], "Zr": [[0.911, 3.182, 4.21], [7.949, 3.315, 2.217], [4.054, 1.911, 4.798], [8.128, 8.187, 8.836]]}}, "run_times": ["melt and quench on the learned potential PET-MAD-S 1.6 (with VASP's single points, to correct its pressure), 6 runs (99 atoms): 6,258 to 8,771 s each on 4 vCPUs (AMD EPYC, Intel Xeon).", "r²SCAN+rVV10 relaxation in VASP, 6 runs (99 atoms): 244 to 940 s each on 16 vCPUs (AMD EPYC, Intel Xeon).", "r²SCAN response to a field in VASP, 4 runs (99 atoms): 921 to 1,448 s each on 16 vCPUs (AMD EPYC, Intel Xeon).", "r²SCAN+rVV10 force constants in VASP, 4 runs (99 atoms): 488 to 1,059 s each on 16 vCPUs (AMD EPYC, Intel Xeon).", "r²SCAN+rVV10 elastic constants in VASP, 6 runs (99 atoms): 824 to 1,173 s each on 16 vCPUs (AMD EPYC, Intel Xeon).", "HSE06 levels in VASP, 4 runs (99 atoms): 226 to 416 s each on 16 vCPUs (AMD EPYC, Intel Xeon).", "r²SCAN optical spectrum in VASP, 4 runs (99 atoms): 561 to 860 s each on 16 vCPUs (AMD EPYC, Intel Xeon)."]}